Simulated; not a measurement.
{"formula": "SrAg4In6", "space_group": "P-6m2", "property": "plasma frequency and Fermi velocity", "method": {"name": "r²SCAN", "program": "The DFT code and BoltzTraP2 26.3.1", "known_error": "In our tests on 28 metals, its plasma frequencies missed the measured ones by 13% in the median and were mostly too high, most of all in the magnets Fe and FeSn, at 1.7 and 2.6 times the measured."}, "notes": ["BoltzTraP2 interpolated the bands from 450 irreducible k-points. The sums over the Fermi surface are at 300 K, without spin–orbit coupling. The plasma frequency is Drude's, unscreened. All electrons are taken to have one mean free path λ, which isn't calculated. Correlations that make electrons heavier are left out."], "values": {"plasma_frequency_eV": 4.71, "rms_fermi_velocity_1e5_m_per_s": 7.28, "resistivity_times_mean_free_path_1e-16_ohm_m2": 18.2, "lowest_plasma_frequency_eV": 4.37, "highest_plasma_frequency_eV": 5.34, "resistivity_times_mean_free_path_along_best_axis_1e-16_ohm_m2": 15.7, "resistivity_times_mean_free_path_along_worst_axis_1e-16_ohm_m2": 19.8}, "structure": {"cell": {"a": 8.068, "c": 4.578}, "sites": [["Sr", "1a", 0, 0, 0], ["Ag", "1c", "1/3", "2/3", 0], ["Ag", "3k", 0.7919, 0.2081, 0.5], ["In", "3j", 0.5354, 0.4646, 0], ["In", "3k", 0.1985, 0.8015, 0.5]], "relaxed_in": "r²SCAN", "starting_structure": "a calculated one from the Alexandria database"}, "ground_state": {"method": "r²SCAN", "program": "dft", "energy_above_hull_meV_per_atom": 25, "magnetic_order": "none"}, "notes_on_the_results": {"notes": ["The plasma frequency is 4.37 eV in the ab plane and 5.34 along c, with a root mean square of 4.71. On their own k-mesh, these sums have 0.38 states per eV and atom at the Fermi level.", "The resistivity times λ is 19.8 × 10⁻¹⁶ Ω m² in the ab plane and 15.7 along c, with a harmonic mean of 18.2."]}, "run_times": {"this_property": ["r²SCAN single point with band energies (11 atoms, 225 k-points, bands at 42 k-points): 30 s on 4 vCPUs (AMD EPYC).", "r²SCAN single point with band energies, 6 runs (11 atoms, 225 k-points): from 12 s (bands at 80 k-points) to 41 s (bands at 320 k-points) on 16 vCPUs (AMD EPYC), summing to 3.2 min.", "BoltzTraP2, band interpolation and Boltzmann transport, 4 runs (11 atoms, 7 bands): from 8 s (80 irreducible k-points) to 11 s (450 irreducible k-points) on 4 vCPUs (AMD EPYC), summing to 37 s.", "Together these used 55 vCPU-minutes."]}}